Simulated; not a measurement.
{"formula": "La6RhSe5", "space_group": "C2/m", "property": "relaxed structure and formation energy", "method": {"name": "r²SCAN+rVV10", "program": "dft"}, "notes": ["A learned potential took the relaxation's first steps, and DFT finished it. No distortion of lower symmetry was looked for, except any that an order of spins or orbitals brings, so the crystal may be unstable against one.", "The hull is built from a list of measured and predicted phases of these elements, in the same method. Most of those were relaxed by a learned potential and then loosely by DFT, which in a few left the potential's cell as it was.", "In our tests the cohesive energies of 22 transition metals missed by 0.4 eV per atom on average, and a compound carries its elements' errors in proportion.", "The states at the Fermi level are averaged over about 0.1 eV.", "A label such as La1 counts that element's sites, in the structure's order.", "The formation energy is relative to double hcp La, fcc Rh and trigonal Se.", "Our list of phases has no other structure of this formula, so none was compared."], "values": {"formation_energy_eV_per_atom": -2.009, "energy_above_hull_meV_per_atom": 16, "cohesive_energy_eV_per_atom": 5.73, "band_gap_eV": 0.0, "states_at_fermi_level_per_eV_per_atom": 0.65, "unenhanced_sommerfeld_coefficient_mJ_per_K2_per_mol_of_atoms": 1.54, "density_g_per_cm3": 6.57, "volume_Å3_per_atom": 28.04, "magnetic_order": "none", "dimensions_of_bonding": 3, "is_polar": false, "nearest_neighbours_Å": {"La–Rh": 2.91, "La–Se": 3.04}, "neighbours": {"La1": "1 Rh at 2.98 Å and 5 Se (2 at 3.04, 2 at 3.08 and 1 at 3.12 Å)", "La2": "1 Rh at 2.91 Å and 5 Se at 3.04 to 3.10 Å", "Rh": "6 La (4 at 2.91 and 2 at 2.98 Å) [octahedron]", "Se1": "6 La (4 at 3.04 and 2 at 3.12 Å)", "Se2": "6 La (4 at 3.04 and 2 at 3.06 Å)", "Se3": "6 La (2 at 3.05, 2 at 3.08 and 2 at 3.10 Å)"}, "lowest_mixture_of_other_formulas": [{"formula": "LaSe", "space_group": "Fm-3m", "share_of_atoms": 0.833, "formation_energy_eV_per_atom": -2.274, "structure_is_from": "the Materials Project"}, {"formula": "LaRh", "space_group": "P6_3/mmc", "share_of_atoms": 0.167, "formation_energy_eV_per_atom": -0.777, "structure_is_from": "Alexandria"}], "energy_above_that_mixture_meV_per_atom": 16}, "structure": {"cell": {"a": 7.479, "b": 12.859, "c": 7.437, "beta": 109.79}, "sites": [["La", "4i", 0.2416, 0, 0.7529], ["La", "8j", 0.2389, 0.16, 0.2397], ["Rh", "2a", 0, 0, 0], ["Se", "2d", 0, 0.5, 0.5], ["Se", "4g", 0, 0.3341, 0], ["Se", "4h", 0, 0.1735, 0.5]], "relaxed_in": "r²SCAN+rVV10", "before_relaxation": {"source": "a calculated one from the Alexandria database", "space_group": "C2/m", "cell": {"a": 7.493, "b": 12.925, "c": 7.453, "beta": 109.53}, "sites": [["La", "4i", 0.2411, 0, 0.7545], ["La", "8j", 0.2416, 0.1614, 0.2419], ["Rh", "2a", 0, 0, 0], ["Se", "2d", 0, 0.5, 0.5], ["Se", "4g", 0, 0.3341, 0], ["Se", "4h", 0, 0.1726, 0.5]]}}, "notes_on_the_results": {"notes": ["Through its 5 Se, each La shares edges with 8 La, and corners with 9 La (La–Se–La 85 to 180°). That count leaves out Rh.", "The relaxed crystal is itself among the listed phases, one from Alexandria.", "No lower state came from starting with parallel or opposed spins. The first, coarse run had moments, which died in the relaxation."], "on_the_method": {"known_error": "On compounds with a large volume per atom in our tests, it missed measured formation enthalpies by 0.06 eV per atom and volumes by 1.7% on average. Its competing phases and elements may have used any of our builds. Put on one zero, their energies agreed within 0.13 meV per atom in nine of ten, but about one magnetic run in fifty ended in another state."}}, "run_times": {"relaxation_and_ground_state": ["The learned potential PET-MAD, first guess at the structure, which DFT may not use (12 atoms): 16 s on 4 vCPUs (AMD EPYC).", "r²SCAN+rVV10 single point (12 atoms, 3×3×3 k-mesh, spin-polarised): 26 s on 4 vCPUs (AMD EPYC).", "r²SCAN+rVV10 single point, 11 runs: from 7 s (12 atoms, 96 k-points, light settings) to 37 s (24 atoms, 48 k-points, spin-polarised, light settings) on 16 vCPUs (AMD EPYC), summing to 3.9 min.", "r²SCAN+rVV10 relaxation, 2 runs (12 atoms, 5×5×5 k-mesh, spin-polarised, 6 steps): 48 to 55 s each on 16 vCPUs (AMD EPYC).", "r²SCAN+rVV10 single point with band energies (12 atoms, 135 k-points, bands at 211 k-points): 36 s on 16 vCPUs (AMD EPYC).", "Together these used 1.7 vCPU-hours."]}}